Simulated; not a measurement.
{"formula": "Sr4Mg3In", "space_group": "P4/mmm", "property": "relaxed structure and formation energy", "method": {"name": "r²SCAN", "program": "dft", "known_error": "On alloys and other crystals with few anions or none in our tests, it missed measured formation enthalpies by 0.05 eV per atom and volumes by 1.5% on average. Its competing phases and elements may have used any of our builds. Put on one zero, their energies agreed within 0.13 meV per atom in nine of ten, but about one magnetic run in fifty ended in another state."}, "notes": ["A learned potential took the relaxation's first steps, and DFT finished it. No distortion of lower symmetry was looked for, except any that an order of spins or orbitals brings, so the crystal may be unstable against one.", "The hull is built from a list of measured and predicted phases of these elements, in the same method. Most of those were relaxed by a learned potential and then loosely by DFT, which in a few left the potential's cell as it was.", "The states at the Fermi level are averaged over about 0.1 eV.", "A label such as Sr1 counts that element's sites, in the structure's order.", "The formation energy is relative to fcc Sr (ferromagnetic in r²SCAN, unlike the real metal; the moments lower that metal by about 8 meV per Sr atom), hcp Mg and tetragonal In.", "Our list of phases has no other structure of this formula, so none was compared."], "values": {"formation_energy_eV_per_atom": -0.177, "energy_above_hull_meV_per_atom": 57, "cohesive_energy_eV_per_atom": 2.02, "band_gap_eV": 0.0, "states_at_fermi_level_per_eV_per_atom": 0.79, "unenhanced_sommerfeld_coefficient_mJ_per_K2_per_mol_of_atoms": 1.86, "density_g_per_cm3": 3.11, "volume_Å3_per_atom": 35.97, "magnetic_order": "none", "dimensions_of_bonding": 3, "is_polar": false, "nearest_neighbours_Å": {"Sr–In": 3.52, "Sr–Mg": 3.62}, "neighbours": {"Sr1": "8 Mg (4 at 3.62 and 4 at 3.63 Å) and 4 Sr at 4.13 Å", "Sr2": "4 In at 3.52 Å, 4 Mg at 3.64 Å and 5 Sr (1 at 3.92 and 4 at 4.13 Å)", "Mg1": "8 Sr at 3.63 Å", "Mg2": "8 Sr (4 at 3.62 and 4 at 3.64 Å)", "In": "8 Sr at 3.52 Å [cube]"}, "lowest_mixture_of_other_formulas": [{"formula": "SrMg2", "space_group": "P6_3/mmc", "share_of_atoms": 0.554, "formation_energy_eV_per_atom": -0.111, "structure_is_from": "the Materials Project"}, {"formula": "Sr28In11", "space_group": "Imm2", "share_of_atoms": 0.424, "formation_energy_eV_per_atom": -0.388, "structure_is_from": "the Materials Project"}, {"formula": "Sr2MgIn", "space_group": "Cmcm", "share_of_atoms": 0.022, "formation_energy_eV_per_atom": -0.357, "structure_is_by_analogy": true}], "energy_above_that_mixture_meV_per_atom": 57}, "structure": {"cell": {"a": 4.132, "c": 16.859}, "sites": [["Sr", "2g", 0, 0, 0.128], ["Sr", "2g", 0, 0, 0.3837], ["Mg", "1c", 0.5, 0.5, 0], ["Mg", "2h", 0.5, 0.5, 0.2547], ["In", "1d", 0.5, 0.5, 0.5]], "relaxed_in": "r²SCAN", "before_relaxation": {"source": "a calculated one from the Alexandria database", "space_group": "P4/mmm", "cell": {"a": 4.124, "c": 16.862}, "sites": [["Sr", "2g", 0, 0, 0.1279], ["Sr", "2g", 0, 0, 0.3828], ["Mg", "1c", 0.5, 0.5, 0], ["Mg", "2h", 0.5, 0.5, 0.2549], ["In", "1d", 0.5, 0.5, 0.5]]}}, "notes_on_the_results": {"notes": ["No lower state came from starting with parallel or opposed spins."]}, "run_times": {"relaxation_and_ground_state": ["The learned potential PET-MAD, first guess at the structure, which DFT may not use (8 atoms): 10 s on 4 vCPUs (AMD EPYC).", "r²SCAN single point, 5 runs (8 atoms): from 11 s (144 k-points, light settings) to 24 s (32 k-points, spin-polarised) on 4 vCPUs (AMD EPYC), summing to 93 s.", "r²SCAN single point, 4 runs (16 atoms, 72 k-points, spin-polarised, light settings): 11 to 13 s each on 16 vCPUs (AMD EPYC), summing to 49 s.", "r²SCAN relaxation, 2 runs (8 atoms, 5 steps): 11 s (243 k-points) and 13 s (288 k-points) on 16 vCPUs (AMD EPYC).", "r²SCAN single point with band energies (8 atoms, 196 k-points, bands at 102 k-points): 8 s on 16 vCPUs (AMD EPYC).", "Together these used 28 vCPU-minutes."]}}